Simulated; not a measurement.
{"formula": "Sc6Ni5Ru", "space_group": "Cmmm", "property": "Bader charges", "method": {"name": "r²SCAN, with Bader's analysis of the density", "program": "our DFT code", "known_error": "In our tests on over 100 crystals, our DFT code's and VASP's mean charges of an element differed by 0.01 e in the median, and by about 0.3 e at most, in perchlorates, where our DFT code's match a calculation with all the electrons."}, "notes": ["Sites are numbered by element in the order of the structure's list, and are given only where an element's atoms differ by 0.05 e or more.", "A Bader charge is not an oxidation state: in a salt it's usually smaller, and in an alloy it also counts how the atoms share the space.", "Our own script averages the atoms' charges, and gives any maximum of the density on a bond between two like atoms of a non-metal or metalloid to those atoms.", "Electrons between the atoms, as in an electride, count as an atom's unless the density has a maximum there."], "structure": {"cell": {"a": 4.482, "b": 13.433, "c": 6.263}, "sites": [["Sc", "4k", 0, 0, 0.2489], ["Sc", "8n", 0, 0.3329, 0.2493], ["Ni", "2b", 0.5, 0, 0], ["Ni", "4i", 0, 0.1671, 0], ["Ni", "4j", 0, 0.1656, 0.5], ["Ru", "2c", 0.5, 0, 0.5]], "relaxed_in": "r²SCAN", "starting_structure": "a calculated one from the Alexandria database"}, "values": {"mean_charges_e": {"Sc": 1.49, "Ni": -1.42, "Ru": -1.84}, "charges_of_unlike_sites_e": {"Ni1": -1.37, "Ni2": -1.49, "Ni3": -1.37}, "mean_basin_volumes_Å3": {"Sc": 10.7, "Ni": 20.1, "Ru": 24.2}}, "ground_state": {"method": "r²SCAN", "program": "our DFT code", "energy_above_hull_meV_per_atom": 6, "magnetic_order": "none"}, "run_times": {"this_property": ["Our DFT code, r²SCAN single point with Bader charges (12 atoms, 480 k-points): 16 s on 16 vCPUs (AMD EPYC)."]}}